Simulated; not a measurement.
{"formula": "C16H8Br2N2", "space_group": "Cc", "property": "band gap", "method": {"name": "HSE06, without phonons or spin–orbit coupling, but for the values that name the coupling", "program": "dft", "known_error": ""}, "notes": ["HSE06's band edges were sought on its k-mesh, at points where the ground state's bands lie at or near their edges, and where its own levels pointed to a narrower gap. So a place that symmetry doesn't fix is usually taken from those bands, and is only rough.", "Coordinates of k are in the reciprocal axes of the conventional cell."], "values": {"band_gap_eV": 2.91, "gap_type": "indirect, but nearly direct", "valence_top_at": "near k = (0, 0.7, 0)", "conduction_bottom_at": "near k = (0.43, 0.33, −0.4)", "least_direct_gap_eV": 2.92, "least_direct_gap_at": "near k = (0, 0.7, 0)", "band_gap_with_spin_orbit_eV": 2.9}, "structure": {"cell": {"a": 13.665, "b": 11.855, "c": 8.393, "beta": 102.24}, "sites": [["C", "4a", 0, -0.0005, 0], ["C", "4a", 0.013, 0.3184, 0.9817], ["C", "4a", 0.0348, 0.1059, 0.974], ["C", "4a", 0.0747, 0.3603, 0.8917], ["C", "4a", 0.199, 0.2272, 0.2971], ["C", "4a", 0.2713, 0.2425, 0.1999], ["C", "4a", 0.285, 0.0366, 0.1627], ["C", "4a", 0.3032, 0.3512, 0.1741], ["C", "4a", 0.3117, 0.1489, 0.1325], ["C", "4a", 0.3644, 0.4186, 0.6008], ["C", "4a", 0.3754, 0.3703, 0.0815], ["C", "4a", 0.3819, 0.168, 0.0366], ["C", "4a", 0.4002, 0.3121, 0.5777], ["C", "4a", 0.4127, 0.2762, 0.0115], ["C", "4a", 0.4126, 0.4844, 0.06], ["C", "4a", 0.4847, 0.297, 0.5091], ["H", "4a", 0.043, 0.0723, 0.4741], ["H", "4a", 0.1021, 0.1123, 0.9265], ["H", "4a", 0.2723, 0.4203, 0.232], ["H", "4a", 0.2971, 0.4252, 0.649], ["H", "4a", 0.3609, 0.2387, 0.6098], ["H", "4a", 0.4125, 0.0971, 0.9822], ["H", "4a", 0.4675, 0.287, 0.9367], ["H", "4a", 0.476, 0.1183, 0.542], ["N", "4a", 0.1392, 0.2165, 0.375], ["N", "4a", 0.267, 0.0567, 0.6862], ["Br", "4a", 0.0927, 0.4813, 0.382], ["Br", "4a", 0.1468, 0.2787, 0.764]], "relaxed_in": "r²SCAN+rVV10", "starting_structure": "a measured one from the Crystallography Open Database"}, "ground_state": {"method": "r²SCAN+rVV10", "program": "dft", "energy_above_hull_meV_per_atom": 397, "band_gap_eV": 2.3, "magnetic_order": "none"}, "notes_on_the_results": {"notes": ["The gap with spin–orbit coupling is HSE06's, less the 0.01 eV that the coupling takes from the gap in r²SCAN on this structure."]}, "run_times": {"this_property": ["HSE06 single point with band energies (56 atoms, 18 k-points, bands at 6 k-points): 66 s on 32 vCPUs (Intel Xeon).", "r²SCAN single point, 2 runs (56 atoms): 10 s (18 k-points) and 13 s (60 k-points) on 16 vCPUs.", "r²SCAN single point with band energies, 4 runs (56 atoms, 18 k-points): from 20 s (bands at 8 k-points) to 47 s (bands at 46 k-points) on 16 vCPUs (Intel Xeon), summing to 2.1 min.", "r²SCAN+SOC single point with band energies (56 atoms, 18 k-points, with a search for the band edges over many further k-points): 5.3 min on 16 vCPUs (Intel Xeon).", "Together these used 2.7 vCPU-hours.", "Of these, the runs added for a study of the band edges with spin–orbit coupling (methods run: r²SCAN, r²SCAN+SOC) used 2.1 vCPU-hours.", "A calculation may also rest on runs that weren't added for it."]}}